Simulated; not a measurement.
{"series": "Core levels of the products of the adsorption of H2 on the metals, nitrides and oxides that meet in selective deposition", "what_changes": "the surface", "about": "These values are gathered from the members' own records, and the series may have further members that aren't given here. A pair of members is compared in the methods that have both. The methods disagree on it if two put it in opposite orders, each by more than any stated margin, and it's otherwise too close to tell if one is within that margin. Signs are counted likewise. A percentage is null where the mean size is within the margin. Agreement between methods doesn't show that they're right.", "quantities": [{"quantity": "shift from the substrate's own line, of a surface atom that the species has changed, in eV", "methods_and_checks": ["Plane-wave PAW DFT in VASP 6.6.1, as the difference of total energies with and without a core hole, corrected on a surface for the hole's periodic images. Each functional takes the same structure, which r²SCAN+rVV10 in our DFT code relaxed, mostly from a learned potential's proposal. Each element's binding energies are tied to one measured line, so the functionals' agreement on their size shows little, and it's their changes between members that test them. The runs have a frozen core, and on our test molecules r²SCAN's 2p shifts of Al, Si, P and S were on average 6 to 7% larger than all-electron PySCF's, by up to 0.6 eV, and some metals' were off by as large a share or more. A small shift whose initial- and final-state parts nearly cancel can be off by a larger one. A member with unlike atoms of an element gives the sort that its note names. Unless the quantity names an element, that atom can be of another element from one member to the next, as the one that binds comes first. Outside metals each face has its own zero, its vacuum level, so a change of binding energy between faces includes that of their potentials, and spectra wouldn't show it as it stands. Members can differ in their site and coverage, and their own records have the known errors."], "members": [{"member": "bare Cu(111)", "note": "2p3/2 of surface Cu bonded to 2 H and 9 Cu", "r²SCAN": -0.07, "RPBE": -0.06, "PBEsol": -0.04}, {"member": "bare Co(0001)", "note": "2p3/2 of surface Co bonded to 2 H and 9 Co; its own record has a doubt", "r²SCAN": -0.1, "RPBE": -0.16, "PBEsol": -0.18}, {"member": "bare Ru(0001)", "note": "3d5/2 of surface Ru bonded to 2 H and 9 Ru", "r²SCAN": -0.27, "RPBE": -0.26, "PBEsol": -0.26}, {"member": "bare Mo(110)", "note": "3d5/2 of surface Mo bonded to 2 H and 10 Mo", "r²SCAN": -0.06, "RPBE": -0.09, "PBEsol": -0.1}, {"member": "bare W(110)", "note": "4f7/2 of surface W bonded to 2 H and 10 W; its sort is unchecked against measurements", "r²SCAN": -0.15, "RPBE": -0.14, "PBEsol": -0.14}], "agreement": {"margin": 0.1, "all methods": {"on_each_member's_sign": {"agree": 2, "disagree": 0, "too_close_to_tell": 3}, "on_each_pair's_order": {"agree": 3, "disagree": 0, "too_close_to_tell": 7}}, "RPBE against r²SCAN": {"on_each_member's_sign": {"agree": 2, "disagree": 0, "too_close_to_tell": 3}, "on_each_pair's_order": {"agree": 3, "disagree": 0, "too_close_to_tell": 7}, "mean_difference": -0.012, "mean_absolute_difference_as_percent_of_the_mean_size": 18.5, "mean_absolute_difference_in_changes_between_members_as_percent_of_their_mean_size": null}, "PBEsol against r²SCAN": {"on_each_member's_sign": {"agree": 2, "disagree": 0, "too_close_to_tell": 3}, "on_each_pair's_order": {"agree": 3, "disagree": 0, "too_close_to_tell": 7}, "mean_difference": -0.014, "mean_absolute_difference_as_percent_of_the_mean_size": 26.2, "mean_absolute_difference_in_changes_between_members_as_percent_of_their_mean_size": null}}}]}